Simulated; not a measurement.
{"formula": "AlSiS3", "space_group": "P-31m", "property": "phonon spectrum", "method": {"name": "harmonic phonons by finite displacements in r²SCAN+rVV10", "program": "The DFT code for the forces and phonopy 4.13 for the interpolation, with our own scripts for the force constants and sums", "known_error": "In our tests of r²SCAN on insulators without moments, the highest optical frequency at Γ, without any longitudinal shift, was typically 1.3% from the measured one (91 crystals) and the entropy at 298 K 1.2% (62), with nine in ten within about 6 and 4%, but one soft polar mode was 30% too low."}, "notes": ["The force constants are from frozen waves at 8 distinct wavevectors, on a superlattice that is at least 17 Å across.", "The LO–TO splitting is from Born charges and ε∞ found by perturbation theory with r²SCAN.", "The sums over the modes are given whether or not the crystal survives to each temperature, and leave out anharmonicity and thermal expansion.", "An instability between the calculated wavevectors could be missed, as could a weak one to a uniform strain.", "The Debye temperature is that of a Debye spectrum with the same mean frequency, and can lie far from the usual one, which rests on the sound waves.", "The dispersion's lines are in the reciprocal axes of the conventional cell, and run from Γ up to the wave that doubles the primitive cell. A point with * is interpolated, which is least sure for the lowest branches, and can make a real mode imaginary. At ζ = 0 the longitudinal modes have their shift for that direction.", "The remaining notes are on the crystal's structure and ground state.", "The gap in r²SCAN+rVV10 is typically 20 to 30% too narrow, by our tests."], "structure": {"cell": {"a": 5.94, "c": 6.411}, "sites": [["Al", "2c", "1/3", "2/3", 0], ["Si", "2e", 0, 0, 0.1718], ["S", "6k", 0.3525, 0, 0.2398]], "relaxed_in": "r²SCAN+rVV10", "starting_structure": "a calculated one from the Alexandria database"}, "values": {"has_imaginary_modes": false, "highest_frequency_cm-1": 625, "optical_frequencies_at_gamma_cm-1": [151, 151, 152, 180, 195, 195, 220, 220, 252, 252, 267, 273, 273, 276, 285, 289, 289, 308, 308, 367, 376, 442, 523, 523, 532, 532, 622], "frequencies_at_zone_boundary_cm-1": {"A": [22, 22, 61, 148, 148, 154, 189, 197, 197, 216, 216, 248, 248, 266, 269, 272, 272, 288, 290, 290, 314, 314, 374, 376, 464, 523, 523, 533, 533, 620], "M": [95, 98, 146, 153, 162, 166, 188, 199, 213, 218, 222, 228, 229, 234, 236, 254, 282, 283, 299, 304, 323, 343, 347, 383, 414, 526, 532, 557, 572, 624], "L": [101, 103, 148, 155, 162, 163, 184, 197, 217, 219, 221, 224, 227, 239, 242, 252, 283, 283, 293, 310, 330, 338, 341, 377, 416, 530, 531, 555, 563, 624]}, "dispersion_cm-1": {"(ζ, 0, 0)": {"ζ = 0": [0, 0, 0, 151, 151, 152, 180, 195, 196, 220, 220, 252, 262, 267, 273, 273, 276, 285, 289, 308, 308, 351, 367, 376, 442, 523, 523, 532, 569, 622], "ζ = 1/4*": [41, 79, 124, 140, 163, 169, 196, 199, 207, 211, 214, 224, 226, 253, 255, 269, 284, 287, 298, 305, 326, 351, 354, 380, 418, 526, 527, 544, 570, 623], "ζ = 1/2": [95, 98, 146, 153, 162, 166, 188, 199, 213, 218, 222, 228, 229, 234, 236, 254, 282, 283, 299, 304, 323, 343, 347, 383, 414, 526, 532, 557, 572, 624]}, "(ζ, ζ, 0)": {"ζ = 0": [0, 0, 0, 151, 151, 152, 180, 195, 196, 220, 220, 252, 262, 267, 273, 273, 276, 285, 289, 308, 308, 351, 367, 376, 442, 523, 523, 532, 569, 622], "ζ = 1/3*": [114, 114, 124, 139, 145, 145, 196, 196, 208, 224, 224, 233, 237, 237, 263, 263, 269, 269, 292, 292, 337, 337, 344, 382, 427, 525, 525, 570, 570, 625], "ζ = 1/2": [95, 98, 146, 153, 162, 166, 188, 199, 213, 218, 222, 228, 229, 234, 236, 254, 282, 283, 299, 304, 323, 343, 347, 383, 414, 526, 532, 557, 572, 624]}, "(0, 0, ζ)": {"ζ = 0": [0, 0, 0, 151, 151, 152, 181, 195, 195, 220, 220, 252, 252, 267, 273, 273, 276, 285, 289, 289, 308, 308, 374, 376, 462, 523, 523, 532, 532, 622], "ζ = 1/4*": [25, 25, 41, 148, 148, 153, 185, 196, 196, 218, 218, 250, 250, 266, 272, 272, 273, 286, 290, 290, 311, 311, 374, 375, 463, 523, 523, 533, 533, 621], "ζ = 1/2": [22, 22, 61, 148, 148, 154, 189, 197, 197, 216, 216, 248, 248, 266, 269, 272, 272, 288, 290, 290, 314, 314, 374, 376, 464, 523, 523, 533, 533, 620]}}, "density_of_states": {"bin_width_cm-1": 40, "percent_of_modes": [0, 2, 4, 8, 11, 18, 11, 12, 8, 4, 3, 0, 0, 10, 3, 3]}, "mean_frequency_cm-1": 293, "mean_frequency_by_element_cm-1": {"Al": 261, "Si": 404, "S": 266}, "debye_temperature_of_the_mean_frequency_K": 562, "widest_gap_cm-1": 56, "branch_groups": [{"branches": 24, "range_cm-1": [0, 383], "kinetic_energy_percent": {"S": 66, "Al": 24, "Si": 10}}, {"branches": 1, "range_cm-1": [414, 464], "kinetic_energy_percent": {"S": 63, "Si": 21, "Al": 15}}, {"branches": 4, "range_cm-1": [520, 573], "kinetic_energy_percent": {"Si": 59, "S": 38}}, {"branches": 1, "range_cm-1": [620, 625], "kinetic_energy_percent": {"Si": 94}}], "zero_point_energy_meV_per_atom": 54.5, "vibrational_free_energy_meV_per_atom": {"50 K": 54, "100 K": 53, "200 K": 43, "298 K": 24, "600 K": -71, "1000 K": -254}, "vibrational_entropy_J_per_K_mol_atoms": {"50 K": 1.1, "100 K": 4.9, "200 K": 14.2, "298 K": 21.8, "600 K": 37.6, "1000 K": 49.9}, "isochoric_heat_capacity_J_per_K_mol_atoms": {"50 K": 2.6, "100 K": 9.1, "200 K": 17.4, "298 K": 20.8, "600 K": 23.7, "1000 K": 24.5}, "isochoric_specific_heat_at_298_K_J_per_g_K": 0.687, "mean_on_site_force_constant_N_per_m": {"Al": 123, "Si": 331, "S": 160}, "rms_displacement_along_one_axis_at_298_K_Å": {"Al": 0.099, "Si": 0.088, "S": 0.093}, "rms_displacement_along_one_axis_at_0_K_Å": {"Al": 0.054, "Si": 0.048, "S": 0.05}, "rms_displacement_by_axis_at_298_K_Å": {"Al": {"c": 0.123, "perpendicular to c": 0.084}, "Si": {"c": 0.107, "perpendicular to c": 0.077}, "S": {"c": 0.112, "perpendicular to c": 0.082}}}, "ground_state": {"method": "r²SCAN+rVV10", "program": "dft", "energy_above_hull_meV_per_atom": 47, "magnetic_order": "none"}, "notes_on_the_results": {"notes": ["The optical frequencies at Γ are without the shift of the longitudinal modes, which takes none above the highest.", "The zone's boundary is listed only where a wave doubles the cell. The softest mode there has 63% of its kinetic energy on S, 19% on Si and 18% on Al, and moves the atoms mostly perpendicular to c.", "The remaining notes are on the crystal's structure and ground state.", "An estimate puts this formula's other structure higher. It rests on a stored DFT result in the DFT code's r²SCAN, shifted by a fit to the scale of the DFT code's r²SCAN+rVV10. Only the shift depends on a structure that a learned potential relaxed."]}, "run_times": {"this_property": ["r²SCAN+rVV10 single point, 9 runs (10 atoms, 96 k-points): 10 to 22 s each on 4 vCPUs (Intel Xeon), summing to 2.9 min.", "r²SCAN+rVV10 single point, 52 runs: from 6 s (20 atoms, 48 k-points) to 31 s (60 atoms, 16 k-points) on 16 vCPUs, summing to 14 min.", "r²SCAN DFPT permittivity and Born charges with their ground state (10 atoms, 81 k-points, further k-points of its own for the field's response): 13 s on 16 vCPUs (AMD EPYC).", "phonopy, phonon spectrum and thermal properties from given force constants (10 atoms): 3 s on 4 vCPUs (AMD EPYC).", "phonopy, phonon density of states from given force constants (10 atoms): 3 s on 4 vCPUs (AMD EPYC).", "phonopy, phonon dispersion from given force constants (10 atoms): 2 s on 4 vCPUs (AMD EPYC).", "Together these used 3.9 vCPU-hours."]}}